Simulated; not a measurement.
{"material": "amorphous SiO₂/largely crystalline HfO₂ with an oxide layer of 75% Ta and 25% Sc", "family": "dipole layers between amorphous silica and largely crystalline hafnia", "design": {"dopant": "Sc", "codopant": "Ta", "share": 75}, "added_cations_1e14_per_cm2": {"Sc": 1.81, "Ta": 5.44}, "method": "Learned potentials made this structure. NEP89 quenched the two films, and PET-MAD relaxed them, and then, with every mass set to 25 u, melted the middle of the stack at 5000 K, held it at 3200 K for 4.5 ps, cooled it to 1400 K in 9 ps and then to 100 K, and relaxed it. r²SCAN at 500 eV (PAW, Γ point, dipole correction) then relaxed it for up to 12 steps, towards 0.12 eV/Å. Atoms tagged 0 stayed where the potentials put them, and those tagged 2 moved as one body. The undoped stacks' and crystalline oxides' values were calculated beforehand in the DFT code, with the same PAW files. A threshold shift is the vacuum step of a blank, which is the same stack with a layer of HfO₂, less this stack's.", "check_against_measurements": "This method missed its check: for six elements, differences between mean shifts were 0.32 V off, where 0.25 was allowed and predicting no change gives 0.44. That supports a large change's direction, and not its size. The other quantities are unchecked. Measured with Sc alone, in other stacks: −0.05 V for a whole film of its oxide, with fixed charge taken out (Adachi et al., ECS Transactions 11(4), 157, 2007).", "limits": "There is no silicon channel, gate metal or fixed charge, and the layer was put at the interface by hand. The potentials have no explicit long-range electrostatics. PET-MAD's energies favour large dipoles more than r²SCAN's do, so it probably exaggerates differences between layers. The slab's free faces can set its gap. The melt's height is fixed by an assumed volume for each oxide, which the added thickness mostly repeats.", "note": "This is one small glass. Its step scatters from glass to glass by 0.6 to 1.2 V, depending on the layer, so only the mean of many is a prediction. A state's shares are as the DFT code divides it among the atoms, and another division would give other shares.", "zero_of_the_shifts": "The blank only adds HfO₂ to HfO₂, which should shift nothing, yet its vacuum step lies 0.26 ± 0.05 V from that of the stack with no layer, for an unknown cause. So the zero of these shifts is unsure by about that much, and those from the blank were mostly more negative than the measured ones. This layer's mean shift is negative from the blank and positive from the stack with no layer, so the calculation doesn't show which way it moves a threshold.", "threshold_shift_of_all_cells_V": {"mean": -0.075, "standard_error": 0.071, "cells": 124, "mean_from_the_stack_with_no_layer": 0.193}, "r2SCAN": {"vacuum_step_hafnia_less_silica_eV": -0.831, "slab_gap_eV": 3.745, "highest_filled_state_shares": {"Si": 0.0, "O": 0.94, "Hf": 0.05, "Ta": 0.01, "Sc": 0.01}, "lowest_empty_state_shares": {"Si": 0.01, "O": 0.35, "Hf": 0.02, "Ta": 0.6, "Sc": 0.02}, "threshold_shift_V": -0.952, "largest_force_left_eV_per_angstrom": 0.056, "dopants": {"Sc": {"effective_coordination_number": 4.67, "oxygen_bond_angstrom": 2.067, "share_of_its_oxygens_on_Si": 0.1, "share_of_its_oxygens_on_Hf": 0.7}, "Ta": {"effective_coordination_number": 5.61, "oxygen_bond_angstrom": 1.974, "share_of_its_oxygens_on_Si": 0.31, "share_of_its_oxygens_on_Hf": 0.5}}, "Si_O_Si_bridges": 43, "oxygens_on_one_Si": 10, "O_O_bonds": 0}, "structure_from_the_learned_potentials": {"cell_angstrom": [10.5, 10.5, 30.0], "elements": "Si Si Si O O Si O Si O O O O O Si O Si O Si O O O Si O O Si O O O O O Si Si Si O Si Si O Si O O O O Si O Si O O O O O Si Si O O O Si Si O O O Si O O Si O O O O O O O O O O Hf O Hf Hf Hf O O Hf O O O O O O Hf Hf O Hf Hf O O Hf Hf O O Hf Hf Hf O O O Hf O Hf O Hf Hf O O O O O Hf O O Hf O O O O O O O O O O Hf O O O O O Hf O O Hf O O O Hf O O Ta O O O Ta O O O Sc Ta Sc O Ta Ta O O O O O O Ta O O O", "tags": "01111111100001010101110111110010001100111110011111000000000100001001011121112222112112211221212212122121211122121112112211112121121122212122222111111111111111111111111111", "positions_angstrom": [[6.223, 4.49, 6.771], [5.994, 4.369, 9.817], [8.394, 2.949, 10.972], [4.042, 2.791, 12.958], [7.022, 8.666, 13.359], [1.296, 5.471, 11.049], [0.961, 4.969, 9.551], [10.045, 4.078, 13.172], [1.23, 7.805, 16.234], [4.187, 0.811, 6.12], [7.568, 8.087, 6.222], [6.368, 3.982, 8.299], [7.666, 4.291, 6.023], [4.605, 5.412, 14.535], [9.73, 7.758, 7.703], [4.3, 2.576, 14.552], [4.166, 2.169, 8.315], [10.025, 4.468, 16.248], [9.373, 4.705, 7.958], [7.68, 1.835, 16.571], [2.381, 0.807, 12.545], [3.514, 10.452, 11.769], [4.89, 8.663, 6.576], [0.092, 5.201, 12.119], [6.048, 9.071, 12.15], [5.371, 5.832, 9.776], [5.416, 7.914, 11.213], [6.841, 9.961, 11.075], [3.679, 10.112, 8.414], [10.27, 10.38, 7.431], [7.409, 0.082, 9.699], [9.988, 9.17, 8.445], [6.169, 7.696, 7.031], [6.127, 0.39, 8.596], [5.17, 7.404, 9.7], [4.041, 4.11, 11.993], [9.416, 6.224, 5.674], [9.2, 7.764, 6.169], [9.787, 3.186, 10.228], [2.584, 4.633, 11.556], [3.079, 5.693, 15.084], [0.732, 2.961, 13.312], [2.165, 8.271, 9.961], [8.571, 9.499, 9.122], [10.389, 3.931, 8.97], [3.581, 7.677, 9.293], [7.917, 1.53, 10.306], [7.356, 4.137, 10.647], [1.518, 7.059, 10.832], [4.692, 9.857, 12.774], [9.216, 4.729, 6.327], [3.746, 9.859, 6.794], [6.428, 7.874, 8.655], [5.076, 3.48, 6.166], [2.205, 9.547, 6.254], [0.645, 10.102, 6.098], [0.906, 2.618, 6.428], [0.977, 9.071, 9.065], [0.717, 1.18, 5.626], [4.866, 3.6, 10.696], [3.995, 2.358, 6.694], [5.842, 6.102, 6.733], [2.51, 2.918, 6.302], [4.596, 0.791, 9.077], [4.3, 0.824, 10.651], [0.59, 2.769, 8.048], [10.373, 3.712, 5.752], [2.66, 9.307, 11.08], [10.183, 8.895, 5.403], [5.628, 6.468, 15.139], [6.528, 6.054, 18.623], [4.664, 5.32, 12.9], [9.737, 4.63, 22.775], [6.276, 0.781, 18.944], [9.505, 1.295, 16.793], [4.556, 0.8, 20.938], [0.988, 0.495, 23.068], [6.237, 8.404, 24.165], [2.733, 3.157, 24.167], [6.237, 9.877, 22.776], [4.723, 3.288, 20.572], [9.787, 2.188, 20.512], [6.236, 1.905, 22.582], [2.786, 3.976, 19.143], [9.716, 8.97, 19.043], [4.485, 1.86, 24.54], [0.987, 1.865, 24.54], [0.992, 8.525, 20.737], [6.408, 2.161, 20.504], [9.736, 3.159, 24.168], [2.738, 9.88, 22.782], [9.674, 7.532, 20.489], [6.234, 3.156, 24.167], [5.894, 8.533, 18.546], [0.987, 7.113, 24.541], [9.74, 8.408, 24.169], [4.35, 10.101, 19.272], [2.737, 1.908, 22.582], [6.653, 3.488, 18.787], [4.486, 0.493, 23.067], [4.484, 5.742, 23.061], [0.991, 10.039, 19.268], [6.24, 7.154, 22.578], [4.479, 6.005, 20.643], [7.982, 1.861, 24.539], [0.97, 4.839, 19.299], [2.671, 0.95, 19.16], [2.854, 2.372, 20.501], [7.988, 7.11, 24.534], [0.986, 5.747, 23.065], [6.155, 7.304, 20.37], [0.983, 4.307, 24.594], [9.816, 3.625, 18.99], [9.547, 1.011, 18.821], [10.39, 0.705, 14.742], [4.485, 4.302, 24.588], [4.784, 4.502, 18.871], [0.879, 5.211, 16.904], [9.743, 1.91, 22.584], [2.737, 8.406, 24.167], [4.348, 5.959, 17.457], [8.091, 3.379, 20.703], [0.667, 10.354, 17.168], [8.026, 0.773, 20.941], [7.985, 4.303, 24.59], [7.877, 5.944, 20.813], [9.739, 9.88, 22.781], [4.428, 0.156, 17.265], [1.07, 5.998, 20.95], [6.236, 4.627, 22.775], [2.733, 7.458, 20.443], [2.126, 10.002, 14.804], [4.488, 7.108, 24.534], [2.735, 7.157, 22.58], [9.747, 7.159, 22.581], [7.808, 8.506, 20.619], [7.985, 5.742, 23.063], [0.783, 0.708, 20.926], [2.734, 4.63, 22.779], [7.986, 0.492, 23.068], [4.489, 9.55, 24.592], [7.985, 9.552, 24.593], [0.989, 9.556, 24.597], [5.785, 1.707, 17.1], [7.681, 7.24, 16.377], [4.514, 8.559, 20.692], [7.897, 8.579, 15.133], [5.023, 3.919, 15.053], [9.778, 4.754, 14.624], [8.818, 9.838, 16.234], [1.501, 1.447, 14.07], [1.017, 3.28, 20.747], [2.699, 8.948, 18.97], [8.675, 4.764, 17.115], [8.012, 10.008, 19.333], [2.502, 6.502, 16.749], [4.2, 9.849, 15.528], [6.089, 9.069, 15.83], [0.448, 9.356, 15.557], [5.744, 7.326, 16.949], [3.835, 8.033, 16.431], [5.156, 1.305, 15.053], [9.702, 8.362, 14.431], [4.544, 3.1, 17.492], [8.779, 3.203, 12.552], [2.185, 6.477, 18.681], [8.199, 4.76, 19.095], [9.708, 6.118, 19.095], [10.478, 2.908, 16.287], [2.787, 2.262, 15.148]]}, "structure_after_r2SCAN": {"cell_angstrom": [10.5, 10.5, 30.0], "elements": "Si Si Si O O Si O Si O O O O O Si O Si O Si O O O Si O O Si O O O O O Si Si Si O Si Si O Si O O O O Si O Si O O O O O Si Si O O O Si Si O O O Si O O Si O O O O O O O O O O Hf O Hf Hf Hf O O Hf O O O O O O Hf Hf O Hf Hf O O Hf Hf O O Hf Hf Hf O O O Hf O Hf O Hf Hf O O O O O Hf O O Hf O O O O O O O O O O Hf O O O O O Hf O O Hf O O O Hf O O Ta O O O Ta O O O Sc Ta Sc O Ta Ta O O O O O O Ta O O O", "tags": "01111111100001010101110111110010001100111110011111000000000100001001011121112222112112211221212212122121211122121112112211112121121122212122222111111111111111111111111111", "positions_angstrom": [[6.223, 4.49, 6.771], [5.975, 4.364, 9.806], [8.368, 2.939, 10.948], [4.006, 2.744, 12.873], [7.023, 8.614, 13.264], [1.285, 5.465, 11.017], [0.958, 4.984, 9.512], [10.039, 4.042, 13.085], [1.25, 7.681, 16.036], [4.187, 0.811, 6.12], [7.568, 8.087, 6.222], [6.368, 3.982, 8.299], [7.666, 4.291, 6.023], [4.628, 5.337, 14.38], [9.73, 7.758, 7.703], [4.295, 2.521, 14.464], [4.166, 2.169, 8.315], [10.031, 4.345, 16.106], [9.373, 4.705, 7.958], [7.698, 1.705, 16.35], [2.346, 0.812, 12.467], [3.496, 10.445, 11.748], [4.89, 8.663, 6.576], [0.057, 5.191, 12.05], [6.026, 9.064, 12.108], [5.354, 5.826, 9.769], [5.369, 7.927, 11.174], [6.819, 9.966, 11.049], [3.679, 10.112, 8.414], [10.27, 10.38, 7.431], [7.404, 0.08, 9.685], [9.988, 9.17, 8.445], [6.169, 7.696, 7.031], [6.127, 0.39, 8.596], [5.149, 7.394, 9.673], [4.007, 4.051, 11.902], [9.416, 6.224, 5.674], [9.2, 7.764, 6.169], [9.764, 3.194, 10.214], [2.55, 4.596, 11.504], [3.087, 5.583, 14.902], [0.727, 2.93, 13.206], [2.164, 8.254, 9.944], [8.571, 9.499, 9.122], [10.389, 3.931, 8.97], [3.564, 7.656, 9.246], [7.91, 1.526, 10.276], [7.323, 4.129, 10.654], [1.522, 7.051, 10.827], [4.67, 9.836, 12.757], [9.216, 4.729, 6.327], [3.746, 9.859, 6.794], [6.428, 7.874, 8.655], [5.076, 3.48, 6.166], [2.205, 9.547, 6.254], [0.645, 10.102, 6.098], [0.906, 2.618, 6.428], [0.977, 9.071, 9.065], [0.717, 1.18, 5.626], [4.826, 3.552, 10.601], [3.995, 2.358, 6.694], [5.842, 6.102, 6.733], [2.51, 2.918, 6.302], [4.596, 0.791, 9.077], [4.306, 0.813, 10.647], [0.59, 2.769, 8.048], [10.373, 3.712, 5.752], [2.676, 9.282, 11.056], [10.183, 8.895, 5.403], [5.636, 6.424, 14.946], [6.524, 5.899, 18.442], [4.693, 5.26, 12.75], [9.742, 4.448, 22.575], [6.299, 0.615, 18.752], [9.507, 1.177, 16.612], [4.568, 0.644, 20.733], [0.993, 0.313, 22.868], [6.242, 8.221, 23.965], [2.738, 2.975, 23.967], [6.242, 9.695, 22.576], [4.734, 3.13, 20.382], [9.798, 2.019, 20.32], [6.241, 1.723, 22.382], [2.797, 3.805, 18.953], [9.73, 8.804, 18.855], [4.49, 1.678, 24.34], [0.991, 1.683, 24.34], [1.0, 8.366, 20.55], [6.413, 1.991, 20.316], [9.741, 2.977, 23.967], [2.743, 9.698, 22.581], [9.691, 7.369, 20.295], [6.238, 2.974, 23.967], [5.874, 8.38, 18.379], [0.991, 6.931, 24.341], [9.744, 8.226, 23.969], [4.348, 9.943, 19.076], [2.742, 1.725, 22.382], [6.653, 3.314, 18.592], [4.491, 0.311, 22.867], [4.489, 5.56, 22.86], [1.004, 9.874, 19.08], [6.244, 6.972, 22.378], [4.48, 5.842, 20.442], [7.987, 1.678, 24.338], [0.988, 4.672, 19.111], [2.672, 0.792, 18.971], [2.861, 2.21, 20.31], [7.992, 6.928, 24.334], [0.99, 5.565, 22.864], [6.153, 7.148, 20.194], [0.987, 4.125, 24.394], [9.83, 3.454, 18.798], [9.525, 0.861, 18.626], [10.368, 0.596, 14.601], [4.49, 4.12, 24.388], [4.784, 4.338, 18.684], [0.886, 5.077, 16.75], [9.747, 1.728, 22.383], [2.742, 8.224, 23.967], [4.362, 5.799, 17.249], [8.099, 3.216, 20.511], [0.683, 10.226, 17.001], [8.033, 0.603, 20.746], [7.99, 4.121, 24.389], [7.882, 5.768, 20.62], [9.744, 9.698, 22.58], [4.44, 0.035, 17.089], [1.082, 5.838, 20.754], [6.24, 4.445, 22.575], [2.741, 7.301, 20.263], [2.132, 9.948, 14.664], [4.493, 6.926, 24.334], [2.74, 6.975, 22.38], [9.752, 6.977, 22.381], [7.813, 8.335, 20.412], [7.99, 5.56, 22.862], [0.784, 0.544, 20.728], [2.738, 4.448, 22.578], [7.991, 0.31, 22.867], [4.493, 9.368, 24.392], [7.99, 9.37, 24.393], [0.994, 9.374, 24.397], [5.813, 1.58, 16.938], [7.685, 7.095, 16.261], [4.521, 8.403, 20.519], [7.899, 8.454, 15.029], [5.067, 3.858, 14.91], [9.771, 4.73, 14.522], [8.825, 9.694, 16.133], [1.477, 1.426, 14.01], [1.025, 3.12, 20.556], [2.71, 8.788, 18.784], [8.673, 4.604, 16.96], [8.023, 9.843, 19.131], [2.514, 6.38, 16.573], [4.21, 9.725, 15.362], [6.103, 8.959, 15.711], [0.464, 9.244, 15.384], [5.752, 7.178, 16.799], [3.837, 7.908, 16.285], [5.144, 1.23, 14.912], [9.696, 8.267, 14.282], [4.541, 2.95, 17.292], [8.759, 3.167, 12.52], [2.212, 6.321, 18.499], [8.206, 4.593, 18.931], [9.718, 5.95, 18.916], [10.506, 2.782, 16.064], [2.785, 2.227, 15.074]]}, "run_times": ["melt and quench of 2 cells with the learned potential PET-MAD, 64 runs (170 atoms): 2,195 to 5,505 s each on 4 vCPUs (AMD EPYC, Intel Xeon).", "r²SCAN relaxation, 126 runs (170 atoms): 146 to 971 s each on 16 vCPUs (AMD EPYC, Intel Xeon).", "HSE06 single point, 4 runs (170 atoms): 446 to 531 s each on 16 vCPUs (AMD EPYC)."]}